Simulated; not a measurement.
{"material": "amorphous W₆₂Ni₃₈", "family": "amorphous metals", "design": {"base": "W", "second": "Ni", "second_percent": 38, "third": null, "third_percent": 0, "fourth": null, "fourth_percent": 0}, "nominal_atomic_percent": {"Ni": 38.0, "W": 62.0}, "method": "One cell of this glass, which learned potentials quenched from the melt and DFT then relaxed. One cell's values scatter about the glass's. So fast a quench leaves more disorder than a real glass has, and the composition may really crystallise or unmix. VASP then calculated the cells in r²SCAN at one k-point, without spin. A cell counts as relaxed if no force is over 0.15 eV/Å. For the moduli, our DFT code relaxed the atoms of this cell further, to a tolerance of 0.01 eV/Å, in r²SCAN at one k-point, at VASP's volume and with spin treated as in VASP. No atom moved by more than 0.02 Å. Our DFT code then relaxed the atoms again under each of six strains, at ±1%. A cell gives no moduli if an atom then moves by over 0.15 Å. One k-point is coarse for a metal, so a finer mesh could move the moduli either way. The moduli are Voigt's averages, an upper bound. Neighbours are counted within the mean of their solid-angle shells, and their means are over the atoms. The mean bond length averages each kind of bond's median. The formation energy is from the elements' crystals and molecules, whose runs had their own cutoff and k-meshes, with no correction.", "check_against_measurements": {"summary": "Against measurements on amorphous metals, this method's mean error, and its root-mean-square error in a change, were: density 3% high and 9% (31 cases); Young's modulus 9% low and 17% (58 cases, and 2 with no value). Over amorphous materials of all sorts, they were 1% high and 2% for 50 bond lengths, and 1% high and 13% for 53 coordination numbers. No formation energy or thermal conductivity was compared. Magnetisations were compared almost only for alloys rich in Fe, Co and Ni. The spins start parallel, so a dilute alloy can keep a moment here and really be no ferromagnet, as Co₄₅Y₅₅ did, with 0.12 T. Moduli for which DFT relaxed the atoms under strain, as here, weren't compared with measurements. In those that were, a learned potential proposed how the atoms shift, which relaxes them less fully, and so gives stiffer values. So this record's method is probably further below measured moduli, on average, than that comparison shows.", "properties": {"density": {"bar": "missed, with an error in a change of 9%, against a bar of 5.5% and 80% for predicting no change", "least_change_taken_as_resolved": "10%"}, "Young's modulus": {"bar": "unchecked", "least_change_taken_as_resolved": "22%"}}}, "atoms_in_the_cell": {"Ni": 38, "W": 62}, "density_g_per_cm3": 16.125, "youngs_modulus_gpa": 178.26, "mean_coordination": 12.5, "mean_bond_length_angstrom": 2.735, "formation_energy_ev_per_atom": 0.242, "bulk_modulus_gpa": 271.745, "shear_modulus_gpa": 64.091, "failures": [], "structure_from_the_learned_potential": {"cubic_cell_side_angstrom": 11.201, "positions_angstrom": {"Ni": [[9.293, 8.642, 3.333], [8.934, 1.188, 5.565], [3.503, 3.521, 7.217], [4.746, 7.872, 2.158], [7.514, 1.716, 0.467], [1.142, 9.184, 10.326], [3.634, 3.25, 0.59], [10.655, 1.663, 9.324], [1.387, 3.025, 6.045], [1.55, 2.601, 8.398], [8.649, 6.797, 1.866], [8.319, 4.96, 7.618], [6.98, 7.551, 3.45], [3.579, 4.072, 2.825], [10.946, 0.008, 11.008], [5.708, 9.554, 3.788], [7.489, 4.048, 3.828], [10.475, 0.003, 4.155], [6.62, 0.253, 2.188], [5.922, 10.529, 10.938], [1.345, 0.227, 9.031], [10.772, 2.423, 4.658], [9.174, 4.064, 5.339], [7.614, 5.579, 9.988], [4.4, 5.809, 7.1], [5.05, 1.344, 0.333], [7.019, 8.532, 5.799], [6.916, 6.843, 8.183], [3.389, 2.477, 4.85], [6.808, 1.747, 4.549], [10.895, 7.643, 5.266], [5.061, 6.219, 9.667], [10.112, 5.786, 8.906], [2.905, 6.936, 8.644], [7.69, 9.461, 8.187], [10.375, 5.706, 6.585], [1.512, 3.28, 3.574], [6.547, 8.407, 10.038]], "W": [[4.907, 10.672, 8.646], [5.788, 3.829, 10.876], [3.034, 4.552, 9.649], [0.214, 1.67, 2.291], [2.586, 9.389, 8.295], [2.955, 4.951, 5.183], [8.81, 0.769, 8.087], [8.974, 6.348, 4.34], [2.382, 7.465, 6.006], [9.396, 10.935, 1.77], [5.006, 8.147, 7.712], [3.11, 1.478, 2.223], [0.475, 9.119, 3.514], [5.608, 5.43, 2.939], [6.79, 10.952, 6.444], [10.409, 8.654, 0.815], [3.904, 2.004, 9.35], [6.607, 1.441, 9.254], [7.509, 2.769, 6.759], [6.367, 6.613, 0.667], [0.011, 6.662, 2.509], [8.329, 10.486, 10.507], [10.032, 4.233, 2.774], [6.866, 5.852, 5.819], [1.347, 10.63, 1.592], [9.949, 2.521, 0.44], [1.345, 4.316, 1.222], [0.219, 3.985, 9.898], [3.059, 10.85, 10.783], [0.385, 7.717, 7.94], [7.807, 4.242, 1.279], [9.51, 9.841, 6.18], [0.451, 5.134, 4.735], [5.872, 4.17, 8.259], [4.088, 8.417, 10.563], [3.045, 9.315, 3.721], [2.596, 6.564, 3.222], [2.238, 8.214, 1.253], [5.767, 2.714, 2.318], [1.057, 6.56, 10.545], [8.493, 3.318, 9.627], [7.917, 10.56, 4.06], [4.451, 10.319, 1.697], [8.952, 7.492, 7.136], [1.707, 0.658, 4.43], [1.596, 1.963, 10.985], [4.103, 10.053, 6.005], [1.39, 5.151, 7.628], [8.714, 1.952, 3.04], [3.655, 5.833, 0.783], [0.002, 0.874, 6.762], [1.107, 9.776, 6.08], [5.37, 3.9, 5.18], [5.131, 1.679, 6.772], [9.926, 5.539, 0.217], [2.722, 0.936, 6.958], [10.32, 3.339, 7.369], [10.457, 9.929, 8.734], [4.826, 7.397, 4.856], [4.753, 0.609, 4.142], [7.422, 9.015, 1.394], [9.079, 7.832, 9.93]]}}, "structure_relaxed_by_dft": {"cubic_cell_side_angstrom": 11.196, "positions_angstrom": {"Ni": [[9.23, 8.665, 3.345], [8.957, 1.238, 5.619], [3.503, 3.548, 7.242], [4.721, 7.835, 2.146], [7.535, 1.737, 0.493], [1.138, 9.162, 10.323], [3.633, 3.232, 0.596], [10.675, 1.683, 9.35], [1.399, 3.023, 6.055], [1.574, 2.577, 8.419], [8.645, 6.845, 1.823], [8.315, 4.965, 7.623], [6.968, 7.471, 3.457], [3.615, 4.008, 2.838], [10.889, 11.187, 10.986], [5.739, 9.526, 3.678], [7.51, 4.102, 3.816], [10.45, 11.185, 4.186], [6.598, 0.225, 2.106], [5.875, 10.476, 10.842], [1.297, 0.217, 9.038], [10.8, 2.4, 4.671], [9.19, 4.02, 5.339], [7.619, 5.648, 10.018], [4.432, 5.839, 7.018], [5.058, 1.314, 0.36], [6.953, 8.603, 5.776], [6.863, 6.81, 8.17], [3.413, 2.443, 4.884], [6.821, 1.83, 4.613], [10.887, 7.649, 5.261], [5.017, 6.177, 9.677], [10.128, 5.768, 8.916], [2.887, 6.912, 8.575], [7.658, 9.474, 8.194], [10.367, 5.701, 6.579], [1.539, 3.256, 3.589], [6.605, 8.373, 10.033]], "W": [[4.869, 10.673, 8.616], [5.809, 3.802, 10.894], [2.997, 4.565, 9.684], [0.209, 1.649, 2.29], [2.523, 9.357, 8.239], [2.961, 4.913, 5.175], [8.832, 0.766, 8.147], [8.998, 6.331, 4.326], [2.404, 7.448, 5.979], [9.399, 10.95, 1.81], [4.973, 8.161, 7.772], [3.189, 1.426, 2.259], [0.439, 9.147, 3.456], [5.605, 5.414, 2.914], [6.825, 11.007, 6.467], [10.408, 8.649, 0.834], [3.959, 2.046, 9.364], [6.615, 1.408, 9.273], [7.504, 2.762, 6.832], [6.293, 6.643, 0.661], [11.187, 6.659, 2.497], [8.299, 10.492, 10.573], [10.015, 4.193, 2.763], [6.883, 5.867, 5.801], [1.372, 10.638, 1.546], [9.93, 2.499, 0.411], [1.326, 4.263, 1.243], [0.244, 3.979, 9.894], [3.045, 10.863, 10.706], [0.363, 7.695, 7.937], [7.819, 4.253, 1.282], [9.472, 9.862, 6.206], [0.455, 5.164, 4.702], [5.876, 4.22, 8.273], [4.049, 8.394, 10.508], [3.061, 9.355, 3.675], [2.602, 6.548, 3.224], [2.217, 8.184, 1.251], [5.814, 2.699, 2.342], [1.079, 6.574, 10.541], [8.455, 3.365, 9.622], [7.899, 10.646, 4.063], [4.442, 10.256, 1.626], [8.912, 7.509, 7.134], [1.695, 0.695, 4.403], [1.629, 1.944, 11.015], [4.111, 10.047, 5.975], [1.373, 5.143, 7.637], [8.693, 1.956, 3.113], [3.637, 5.798, 0.823], [0.051, 0.851, 6.773], [1.113, 9.741, 6.008], [5.383, 3.93, 5.179], [5.107, 1.717, 6.78], [9.938, 5.502, 0.216], [2.717, 0.916, 6.961], [10.295, 3.314, 7.396], [10.448, 9.907, 8.706], [4.803, 7.451, 4.822], [4.841, 0.587, 4.097], [7.401, 9.02, 1.419], [9.101, 7.85, 9.903]]}}, "run_times": ["tight r²SCAN relaxation in our DFT code, 6 runs (100 atoms): 31 to 138 s each on 16 vCPUs (AMD EPYC, Intel Xeon).", "r²SCAN relaxations in our DFT code at a strain of each sign, 27 runs (100 atoms): 58 to 494 s each on 16 vCPUs (AMD EPYC, Intel Xeon)."]}